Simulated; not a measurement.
{"formula": "Gd5Y3O12", "space_group": "I2_12_12_1", "property": "band gap and magnetic moments under pressure", "method": {"name": "r²SCAN, from cells of slightly less and more volume with the shape and atoms relaxed, at 0 K", "program": "dft", "known_error": "In our tests of r²SCAN on nine mostly stiff crystals without moments, the gap's dE/d ln V was on average 1.0 eV from the measured one and its dE/dP 7 meV per GPa, though a soft crystal's error per GPa can be many times that, and those tests say nothing of a magnet's slopes."}, "notes": ["The remaining notes are on the crystal's structure and ground state.", "The gap in r²SCAN is typically 20 to 30% too narrow, by our tests.", "r²SCAN can choose the wrong magnetic order, or give one to a crystal that really has none."], "caution": "The crystal's structure or ground state is in some doubt; see the notes after the results.", "values": {"gap_slope_with_pressure_meV_per_GPa": 13.4, "gap_slope_with_log_volume_eV": -1.92, "least_direct_gap_slope_with_log_volume_eV": -2.36, "log_moment_slope_with_log_volume": 0.02, "hydrostatic_bulk_modulus_GPa": 144}, "structure": {"cell": {"a": 10.723, "b": 10.728, "c": 10.736}, "sites": [["Gd", "4a", 0.0322, 0, 0.25], ["Gd", "4b", 0.25, 0.4686, 0], ["Gd", "4b", 0.25, 0.9676, 0], ["Gd", "4c", 0, 0.25, 0.0316], ["Gd", "4c", 0, 0.25, 0.5331], ["Y", "4a", 0.5329, 0, 0.25], ["Y", "8d", 0.2488, 0.2498, 0.7507], ["O", "8d", 0.1088, 0.3497, 0.8779], ["O", "8d", 0.1113, 0.1528, 0.3788], ["O", "8d", 0.1195, 0.1092, 0.6536], ["O", "8d", 0.1216, 0.3893, 0.1522], ["O", "8d", 0.1518, 0.3792, 0.6122], ["O", "8d", 0.1525, 0.1214, 0.1103]], "relaxed_in": "r²SCAN", "starting_structure": "a calculated one from the Materials Project"}, "ground_state": {"method": "r²SCAN", "program": "dft", "energy_above_hull_meV_per_atom": 0, "band_gap_eV": 4.12, "magnetic_order": "ferrimagnetic", "kind_of_order_is_decided_in_this_method": false}, "notes_on_the_results": {"notes": ["With 2% less and more volume (steps of 0.02 in ln V), and the shape and atoms relaxed, in the same magnetic order, the pressure changes by +3.00 and −2.75 GPa, which is a bulk modulus of 144 GPa. Each 1% of volume changes a by 0.34%, b by 0.33% and c by 0.33%.", "The r²SCAN gap changes by +37 meV when squeezed and by −40 meV when stretched, so dE/d ln V is −1.92 eV and dE/dP is 13.4 meV per GPa.", "The least direct gap changes by +46 meV when squeezed and by −49 meV when stretched, so its dE/d ln V is −2.36 eV and its dE/dP is 16.4 meV per GPa.", "The integral of the spin density's size, which is 1.77 μB per atom, changes by −0.04% when squeezed and by +0.04% when stretched, so d ln m/d ln V is 0.02. The net moment doesn't change.", "The remaining notes are on the crystal's structure and ground state.", "The magnetic order is undecided, since the lowest states are too close to rank with confidence."]}, "run_times": {"this_property": ["r²SCAN relaxation in a fixed cell, 6 runs (40 atoms, 72 k-points, spin-polarised): from 1.9 min (3 steps) to 4.2 min (4 steps) on 16 vCPUs (AMD EPYC), summing to 18 min.", "r²SCAN single point with band energies, 3 runs (40 atoms, 72 k-points, spin-polarised): from 73 s (bands at 13 k-points) to 1.9 min (bands at 43 k-points) on 16 vCPUs (AMD EPYC), summing to 4.8 min.", "Together these used 6.0 vCPU-hours."]}}